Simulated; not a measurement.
{"formula": "CsCaH3", "space_group": "Pm-3m", "property": "dielectric response", "method": {"name": "r²SCAN perturbation theory, at 0 K", "program": "dft", "known_error": "In our tests against measurements, in r²SCAN, electronic permittivities of main-group and closed-shell compounds were typically 4% too high (65 crystals), and static ones under 20 were 4% off (85, mostly measured at room temperature)."}, "notes": ["The indices and the reflectance, at normal incidence, hold well below the gap and above the vibrations, and the polarisability is by Clausius and Mossotti's relation.", "Tensors have x along a and y in the plane of a and b, and a Born tensor is that of the atom at its site's listed position, with a row for each direction of the field.", "The listed frequencies are harmonic, at Γ and transverse, with each degenerate set given once. Stability away from Γ wasn't calculated.", "The remaining notes are on the crystal's structure and ground state.", "The gap in r²SCAN is typically 20 to 30% too narrow, by our tests."], "caution": "The crystal's structure or ground state is in some doubt; see the notes after the results.", "values": {"static_permittivity": 8.28, "electronic_permittivity": 3.22, "ionic_permittivity": 5.06, "refractive_index": 1.8, "principal_refractive_indices": [1.795, 1.795, 1.795], "birefringence": 0.0, "reflectance_below_the_gap": 0.081, "electronic_polarisability_Å3_per_formula_unit": 9.91, "static_permittivity_tensor": [[8.28, 0, 0], [0, 8.28, 0], [0, 0, 8.28]], "electronic_permittivity_tensor": [[3.22, 0, 0], [0, 3.22, 0], [0, 0, 3.22]], "born_charges_e": [{"site": "Cs", "mean": 1.11}, {"site": "Ca", "mean": 1.94}, {"site": "H", "mean": -1.01, "tensor": [[-1.16, 0, 0], [0, -0.94, 0], [0, 0, -0.94]]}], "infrared_active_frequencies_cm-1": [115, 514, 1012], "permittivity_that_each_adds": [0.32, 4.26, 0.48], "other_optical_frequencies_cm-1": [488], "highest_polar_longitudinal_frequency_cm-1": 1121}, "structure": {"cell": {"a": 4.603}, "sites": [["Cs", "1a", 0, 0, 0], ["Ca", "1b", 0.5, 0.5, 0.5], ["H", "3c", 0, 0.5, 0.5]], "relaxed_in": "r²SCAN", "starting_structure": "a calculated one from the Materials Project"}, "ground_state": {"method": "r²SCAN", "program": "dft", "energy_above_hull_meV_per_atom": 6, "magnetic_order": "none"}, "notes_on_the_results": {"notes": ["Of the 5.06 that the ions add to the mean permittivity, 4.26 comes from the vibration at 514 cm⁻¹ (kinetic energy 97% H) and 0.48 from that at 1012 cm⁻¹ (99% H). The lowest vibration that adds 0.1 or more is at 115 cm⁻¹ (73% Ca and 24% Cs), and adds 0.32. The polar vibrations' mean frequency, weighted by what each adds and taken over inverse squares, is 352 cm⁻¹.", "The lowest optical vibration's kinetic energy is 73% Ca and 24% Cs, and the highest one's 99% H.", "The structure's symmetry forbids piezoelectricity.", "The remaining notes are on the crystal's structure and ground state.", "Learned potentials relaxed some other structures of this formula and put them higher, and DFT didn't calculate them, so one may still be lower."]}, "run_times": {"this_property": ["r²SCAN DFPT Γ-point phonons, permittivity and Born charges with their ground state (5 atoms, 5×5×5 k-mesh, further k-points of its own for the field's response): 9 s on 4 vCPUs (AMD EPYC)."]}}